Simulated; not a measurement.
{"formula": "Ca6N3Br2F", "space_group": "P-3m1", "property": "electric field gradients and quadrupole couplings", "method": {"name": "r²SCAN", "program": "dft", "known_error": "In our tests on 74 crystals, 83 quadrupole couplings of various elements lay typically 10% from the measured ones, and within 25% four times in five, though small ones can be far off."}, "notes": ["The gradients are for atoms at rest. Vzz is the tensor's principal value of largest size. A coupling is the size of eQVzz/h, for the isotope's tabulated quadrupole moment Q (Stone, IAEA, INDC(NDS)-0833, 2021). A site's number counts its element's sites in the structure's order.", "The remaining notes are on the crystal's structure and ground state.", "The gap in r²SCAN is typically 20 to 30% too narrow, by our tests."], "structure": {"cell": {"a": 3.646, "c": 19.391}, "sites": [["Ca", "2c", 0, 0, 0.2934], ["Ca", "2d", "1/3", "2/3", 0.0631], ["Ca", "2d", "1/3", "2/3", 0.5806], ["N", "1a", 0, 0, 0], ["N", "2d", "1/3", "2/3", 0.3564], ["Br", "2d", "1/3", "2/3", 0.8218], ["F", "1b", 0, 0, 0.5]], "relaxed_in": "r²SCAN", "starting_structure": "a calculated one, made by putting other elements into a structure from the Materials Project or the Crystallography Open Database and relaxing it with the learned potential PET-OMat"}, "values": {"sites": {"Ca1": {"Vzz_1e21_V_per_m2": 1.82, "asymmetry": 0.0, "isotope": "43Ca", "quadrupole_coupling_size_MHz": 1.8, "highest_NQR_line_MHz": 0.385}, "Ca2": {"Vzz_1e21_V_per_m2": 1.77, "asymmetry": 0.0, "isotope": "43Ca", "quadrupole_coupling_size_MHz": 1.75, "highest_NQR_line_MHz": 0.375}, "Ca3": {"Vzz_1e21_V_per_m2": 3.23, "asymmetry": 0.0, "isotope": "43Ca", "quadrupole_coupling_size_MHz": 3.18, "highest_NQR_line_MHz": 0.682}, "N1": {"Vzz_1e21_V_per_m2": 1.14, "asymmetry": 0.0, "isotope": "14N", "quadrupole_coupling_size_MHz": 0.566, "highest_NQR_line_MHz": 0.424}, "N2": {"Vzz_1e21_V_per_m2": 1.21, "asymmetry": 0.0, "isotope": "14N", "quadrupole_coupling_size_MHz": 0.599, "highest_NQR_line_MHz": 0.449}, "Br": {"Vzz_1e21_V_per_m2": 11.2, "asymmetry": 0.0, "Vzz_axis": "along c", "isotope": "79Br", "quadrupole_coupling_size_MHz": 83.9, "highest_NQR_line_MHz": 42.0}, "F": {"Vzz_1e21_V_per_m2": -1.78, "asymmetry": 0.0}}}, "ground_state": {"method": "r²SCAN", "program": "dft", "energy_above_hull_meV_per_atom": 10, "magnetic_order": "none"}, "notes_on_the_results": {"notes": ["By Löwdin's projections, Br's p orbital along the axis of Vzz holds 1.77 electrons, and the two across it 1.85 each on average. These counts move charge from anions to cations, so they compare only between sites with like neighbours, and to about 0.03 electron. In our tests an imbalance of under 0.2 electron followed the gradient poorly."]}, "run_times": {"this_property": ["r²SCAN single point with electric field gradients (12 atoms, 200 k-points): 6 s on 4 vCPUs (AMD EPYC).", "r²SCAN single point (12 atoms, 200 k-points): 16 s on 4 vCPUs (Intel Xeon).", "Together these used 88 vCPU-seconds."]}}